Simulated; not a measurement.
{"material": "amorphous SiO₂/largely crystalline HfO₂ with an oxide layer of 75% La and 25% Ga", "family": "dipole layers between amorphous silica and largely crystalline hafnia", "design": {"dopant": "La", "codopant": "Ga", "share": 25}, "added_cations_1e14_per_cm2": {"Ga": 1.81, "La": 5.44}, "method": "Learned potentials made this structure. NEP89 quenched the two films, and PET-MAD relaxed them, and then, with every mass set to 25 u, melted the middle of the stack at 5000 K, held it at 3200 K for 4.5 ps, cooled it to 1400 K in 9 ps and then to 100 K, and relaxed it. r²SCAN at 500 eV (PAW, Γ point, dipole correction) then relaxed it for up to 12 steps, towards 0.12 eV/Å. Atoms tagged 0 stayed where the potentials put them, and those tagged 2 moved as one body. The undoped stacks' and crystalline oxides' values were calculated beforehand in the DFT code, with the same PAW files. A threshold shift is the vacuum step of a blank, which is the same stack with a layer of HfO₂, less this stack's.", "check_against_measurements": "This method missed its check: for six elements, differences between mean shifts were 0.32 V off, where 0.25 was allowed and predicting no change gives 0.44. That supports a large change's direction, and not its size. The other quantities are unchecked. No measured shift was compared for Ga.", "limits": "There is no silicon channel, gate metal or fixed charge, and the layer was put at the interface by hand. The potentials have no explicit long-range electrostatics. PET-MAD's energies favour large dipoles more than r²SCAN's do, so it probably exaggerates differences between layers. The slab's free faces can set its gap. The melt's height is fixed by an assumed volume for each oxide, which the added thickness mostly repeats.", "note": "This is one small glass. Its step scatters from glass to glass by 0.6 to 1.2 V, depending on the layer, so only the mean of many is a prediction. A state's shares are as the DFT code divides it among the atoms, and another division would give other shares.", "zero_of_the_shifts": "The blank only adds HfO₂ to HfO₂, which should shift nothing, yet its vacuum step lies 0.26 ± 0.05 V from that of the stack with no layer, for an unknown cause. So the zero of these shifts is unsure by about that much, and those from the blank were mostly more negative than the measured ones.", "threshold_shift_of_all_cells_V": {"mean": -0.557, "standard_error": 0.062, "cells": 128, "mean_from_the_stack_with_no_layer": -0.292}, "r2SCAN": {"vacuum_step_hafnia_less_silica_eV": -1.872, "slab_gap_eV": 4.31, "highest_filled_state_shares": {"Si": 0.03, "O": 0.92, "Hf": 0.0, "Ga": 0.0, "La": 0.04}, "lowest_empty_state_shares": {"Si": 0.0, "O": 0.42, "Hf": 0.5, "Ga": 0.06, "La": 0.02}, "threshold_shift_V": 0.453, "largest_force_left_eV_per_angstrom": 0.095, "dopants": {"Ga": {"effective_coordination_number": 3.75, "oxygen_bond_angstrom": 1.844, "share_of_its_oxygens_on_Si": 0.12, "share_of_its_oxygens_on_Hf": 0.75}, "La": {"effective_coordination_number": 5.22, "oxygen_bond_angstrom": 2.415, "share_of_its_oxygens_on_Si": 0.67, "share_of_its_oxygens_on_Hf": 0.41}}, "Si_O_Si_bridges": 40, "oxygens_on_one_Si": 16, "O_O_bonds": 0}, "structure_from_the_learned_potentials": {"cell_angstrom": [10.5, 10.5, 29.0], "elements": "Si O O Si Si Si Si O O Si Si O Si O O O O O O Si O O Si O O O O Si O Si O Si O O O O O O Si O O O Si O Si O Si Si O Si O Si Si O O Si O O O O O O O Si O Si O O O O O O O O O Hf Hf Hf O O O Hf O Hf O Hf O Hf Hf Hf O O O Hf O O Hf Hf O O Hf Hf O O O Hf O O Hf O O Hf O O O O O Hf Hf O O Hf O O Hf O O Hf Hf O O O O O O O O O O O Hf O O O O Ga O O O O La O O La O O O La O La La La O Ga", "tags": "00011000001101010111011001100101111101110100111110001101111001001010101012121222221222212211211211212121112211121121212211221222211121121121112211111111111111111111", "positions_angstrom": [[0.76, 0.581, 5.714], [4.452, 4.374, 7.88], [8.65, 3.185, 6.603], [5.556, 1.826, 15.158], [9.574, 4.913, 10.327], [4.683, 7.5, 6.413], [5.706, 1.906, 5.806], [0.191, 9.733, 6.42], [2.17, 0.05, 5.061], [8.631, 1.666, 6.014], [7.249, 4.41, 12.367], [4.344, 7.509, 10.32], [9.533, 9.768, 7.563], [6.908, 5.61, 13.432], [4.379, 6.017, 5.8], [3.257, 2.478, 11.833], [1.183, 1.844, 6.639], [1.517, 0.697, 10.7], [1.384, 4.267, 13.74], [3.419, 0.359, 13.777], [5.341, 3.475, 5.542], [5.724, 10.154, 9.091], [10.113, 3.429, 16.666], [3.704, 10.429, 7.316], [3.813, 7.754, 7.769], [2.329, 1.46, 14.174], [10.035, 6.51, 10.256], [9.352, 4.511, 7.207], [2.787, 3.875, 5.903], [4.215, 3.831, 11.771], [4.206, 8.718, 5.423], [2.084, 5.554, 13.133], [10.138, 9.918, 9.071], [4.406, 3.583, 18.196], [3.196, 9.392, 14.361], [9.556, 1.337, 14.275], [7.197, 1.58, 5.263], [5.812, 3.695, 11.985], [3.206, 4.416, 8.894], [8.086, 4.887, 11.073], [8.646, 0.603, 7.256], [5.077, 3.325, 14.754], [1.56, 3.396, 6.85], [2.054, 3.38, 8.396], [3.228, 7.315, 9.19], [3.556, 10.488, 12.086], [0.793, 7.393, 10.756], [3.088, 1.079, 10.956], [1.85, 8.06, 9.694], [7.62, 7.162, 7.562], [9.89, 1.242, 5.02], [4.726, 0.668, 8.346], [8.42, 2.433, 14.51], [3.851, 1.317, 9.575], [8.622, 8.436, 7.559], [0.09, 10.271, 10.606], [7.184, 6.969, 9.08], [3.945, 4.262, 10.282], [5.006, 1.549, 16.629], [9.582, 4.357, 8.803], [0.354, 4.46, 6.571], [0.23, 8.806, 11.379], [4.675, 0.869, 5.086], [4.265, 4.461, 6.255], [9.566, 0.685, 11.375], [3.661, 10.243, 5.691], [2.533, 5.862, 8.919], [8.454, 5.859, 6.978], [3.672, 5.03, 12.758], [5.608, 1.663, 7.423], [7.161, 1.639, 15.123], [6.298, 7.531, 6.675], [1.833, 3.291, 18.42], [6.495, 1.588, 23.977], [7.517, 8.43, 19.486], [5.057, 1.587, 22.451], [6.003, 1.406, 18.443], [10.312, 5.082, 22.447], [6.169, 10.336, 22.164], [8.94, 5.081, 23.915], [3.643, 6.842, 21.972], [10.307, 1.586, 22.448], [7.48, 0.138, 17.984], [5.055, 8.588, 22.457], [3.641, 10.34, 21.969], [7.642, 10.335, 23.549], [8.902, 3.326, 21.964], [3.444, 6.82, 19.871], [7.645, 6.834, 23.55], [7.646, 3.331, 23.547], [2.056, 10.378, 18.297], [2.283, 8.549, 20.025], [3.684, 8.592, 23.929], [0.808, 5.184, 18.638], [0.785, 8.667, 16.531], [8.895, 6.836, 21.965], [3.412, 10.307, 19.863], [8.578, 10.35, 19.728], [1.243, 8.587, 23.976], [10.018, 5.064, 20.312], [2.392, 6.836, 23.554], [8.439, 3.304, 19.854], [6.178, 3.335, 22.156], [0.399, 1.99, 16.645], [10.02, 6.845, 18.382], [3.339, 3.341, 19.877], [0.929, 3.334, 22.156], [6.501, 5.083, 23.977], [0.858, 1.463, 18.684], [3.677, 5.354, 15.946], [6.54, 5.422, 16.623], [2.394, 3.334, 23.551], [4.782, 5.088, 20.305], [2.089, 6.807, 18.208], [0.922, 6.836, 22.163], [4.762, 8.536, 20.428], [0.92, 10.337, 22.163], [8.768, 6.836, 19.914], [2.39, 10.338, 23.553], [8.936, 8.586, 23.92], [8.135, 3.25, 13.131], [5.446, 5.325, 15.071], [3.685, 1.587, 23.926], [3.65, 3.333, 21.968], [5.877, 4.946, 18.431], [6.17, 6.837, 22.166], [1.249, 5.084, 23.977], [10.306, 8.587, 22.449], [5.061, 5.084, 22.453], [4.938, 6.962, 18.357], [9.677, 3.564, 18.248], [9.975, 8.622, 20.298], [8.892, 10.337, 21.963], [7.493, 5.276, 19.702], [4.773, 1.589, 20.157], [6.496, 8.586, 23.98], [9.978, 1.635, 20.192], [6.993, 3.204, 18.374], [1.243, 1.59, 23.978], [7.463, 1.51, 20.139], [0.803, 8.587, 18.548], [4.863, 10.044, 18.404], [3.689, 5.085, 23.922], [8.935, 1.581, 23.922], [5.238, 7.306, 14.614], [5.804, 8.538, 18.88], [4.952, 0.815, 14.062], [8.208, 8.432, 14.87], [1.65, 6.425, 11.771], [0.068, 4.026, 11.188], [0.429, 2.32, 12.558], [0.671, 4.657, 16.567], [6.347, 8.348, 12.314], [4.0, 7.968, 12.536], [2.349, 6.822, 14.07], [10.025, 10.29, 18.309], [8.912, 3.529, 15.61], [9.409, 9.946, 15.893], [2.251, 5.131, 20.099], [2.957, 7.707, 16.037], [2.724, 3.289, 15.956], [7.046, 8.827, 10.226], [2.269, 1.546, 20.173], [6.954, 7.68, 13.886]]}, "structure_after_r2SCAN": {"cell_angstrom": [10.5, 10.5, 29.0], "elements": "Si O O Si Si Si Si O O Si Si O Si O O O O O O Si O O Si O O O O Si O Si O Si O O O O O O Si O O O Si O Si O Si Si O Si O Si Si O O Si O O O O O O O Si O Si O O O O O O O O O Hf Hf Hf O O O Hf O Hf O Hf O Hf Hf Hf O O O Hf O O Hf Hf O O Hf Hf O O O Hf O O Hf O O Hf O O O O O Hf Hf O O Hf O O Hf O O Hf Hf O O O O O O O O O O O Hf O O O O Ga O O O O La O O La O O O La O La La La O Ga", "tags": "00011000001101010111011001100101111101110100111110001101111001001010101012121222221222212211211211212121112211121121212211221222211121121121112211111111111111111111", "positions_angstrom": [[0.76, 0.581, 5.714], [4.452, 4.374, 7.88], [8.65, 3.185, 6.603], [5.396, 1.77, 15.208], [9.518, 4.913, 10.334], [4.683, 7.5, 6.413], [5.706, 1.906, 5.806], [0.191, 9.733, 6.42], [2.17, 0.05, 5.061], [8.631, 1.666, 6.014], [7.182, 4.407, 12.406], [4.333, 7.553, 10.334], [9.533, 9.768, 7.563], [6.814, 5.566, 13.518], [4.379, 6.017, 5.8], [3.218, 2.443, 11.868], [1.183, 1.844, 6.639], [1.466, 0.699, 10.697], [1.285, 4.216, 13.78], [3.264, 0.304, 13.822], [5.341, 3.475, 5.542], [5.72, 10.148, 9.069], [9.832, 3.374, 16.764], [3.704, 10.429, 7.316], [3.813, 7.754, 7.769], [2.19, 1.42, 14.23], [9.993, 6.506, 10.254], [9.352, 4.511, 7.207], [2.787, 3.875, 5.903], [4.153, 3.805, 11.792], [4.206, 8.718, 5.423], [1.974, 5.496, 13.14], [10.162, 9.913, 9.055], [4.088, 3.466, 18.311], [3.011, 9.338, 14.408], [9.428, 1.313, 14.306], [7.197, 1.58, 5.263], [5.748, 3.699, 12.018], [3.21, 4.407, 8.894], [8.036, 4.9, 11.122], [8.646, 0.603, 7.256], [4.917, 3.267, 14.796], [1.56, 3.396, 6.85], [2.054, 3.38, 8.396], [3.226, 7.321, 9.193], [3.426, 10.451, 12.134], [0.757, 7.379, 10.75], [3.037, 1.058, 10.975], [1.838, 8.039, 9.708], [7.62, 7.162, 7.562], [9.89, 1.242, 5.02], [4.726, 0.668, 8.346], [8.27, 2.386, 14.527], [3.834, 1.268, 9.605], [8.622, 8.436, 7.559], [0.056, 10.254, 10.596], [7.179, 6.903, 9.067], [3.917, 4.206, 10.29], [4.846, 1.498, 16.682], [9.582, 4.357, 8.803], [0.354, 4.46, 6.571], [0.217, 8.796, 11.381], [4.675, 0.869, 5.086], [4.265, 4.461, 6.255], [9.519, 0.649, 11.372], [3.661, 10.243, 5.691], [2.557, 5.859, 8.945], [8.454, 5.859, 6.978], [3.571, 4.996, 12.773], [5.608, 1.663, 7.423], [7.003, 1.578, 15.111], [6.298, 7.531, 6.675], [1.498, 3.21, 18.553], [6.097, 1.519, 24.096], [7.162, 8.365, 19.6], [4.659, 1.518, 22.57], [5.67, 1.361, 18.572], [9.915, 5.013, 22.566], [5.772, 10.267, 22.283], [8.542, 5.012, 24.034], [3.246, 6.773, 22.09], [9.909, 1.517, 22.567], [7.144, 0.092, 18.12], [4.657, 8.519, 22.576], [3.244, 10.271, 22.087], [7.245, 10.266, 23.668], [8.504, 3.258, 22.082], [3.092, 6.746, 19.974], [7.247, 6.766, 23.668], [7.248, 3.263, 23.666], [1.737, 10.314, 18.407], [1.924, 8.477, 20.133], [3.286, 8.523, 24.048], [0.474, 5.113, 18.746], [0.536, 8.594, 16.63], [8.498, 6.768, 22.083], [3.058, 10.244, 19.981], [8.234, 10.292, 19.823], [0.845, 8.518, 24.095], [9.649, 4.993, 20.425], [1.995, 6.768, 23.672], [8.104, 3.253, 19.951], [5.78, 3.266, 22.274], [0.076, 1.916, 16.767], [9.693, 6.777, 18.501], [2.987, 3.264, 19.987], [0.531, 3.265, 22.275], [6.103, 5.014, 24.096], [0.524, 1.383, 18.794], [3.482, 5.277, 16.016], [6.273, 5.35, 16.754], [1.996, 3.266, 23.669], [4.414, 5.018, 20.406], [1.775, 6.731, 18.305], [0.524, 6.768, 22.282], [4.399, 8.466, 20.541], [0.522, 10.269, 22.281], [8.421, 6.774, 20.024], [1.992, 10.269, 23.672], [8.538, 8.518, 24.038], [8.047, 3.217, 13.148], [5.26, 5.259, 15.152], [3.288, 1.518, 24.044], [3.253, 3.264, 22.086], [5.536, 4.873, 18.531], [5.772, 6.769, 22.284], [0.851, 5.015, 24.095], [9.909, 8.518, 22.568], [4.664, 5.015, 22.571], [4.6, 6.902, 18.461], [9.338, 3.552, 18.324], [9.612, 8.552, 20.417], [8.494, 10.268, 22.081], [7.131, 5.233, 19.8], [4.407, 1.524, 20.286], [6.098, 8.517, 24.098], [9.615, 1.578, 20.279], [6.671, 3.15, 18.495], [0.845, 1.521, 24.096], [7.108, 1.453, 20.262], [0.475, 8.504, 18.644], [4.527, 9.998, 18.538], [3.291, 5.017, 24.04], [8.538, 1.512, 24.041], [5.061, 7.22, 14.688], [5.453, 8.479, 18.998], [4.796, 0.737, 14.132], [8.015, 8.377, 14.956], [1.591, 6.399, 11.779], [0.01, 4.031, 11.206], [0.306, 2.288, 12.544], [0.417, 4.579, 16.668], [6.186, 8.289, 12.421], [3.856, 7.927, 12.588], [2.202, 6.756, 14.101], [9.7, 10.199, 18.407], [8.676, 3.483, 15.662], [9.213, 9.914, 15.905], [1.888, 5.066, 20.217], [2.693, 7.626, 16.1], [2.484, 3.236, 16.0], [6.822, 8.692, 10.276], [1.901, 1.467, 20.307], [6.789, 7.581, 13.972]]}, "run_times": ["melt and quench of 2 cells with the learned potential PET-MAD, 64 runs (164 atoms): 2,234 to 7,259 s each on 4 vCPUs (AMD EPYC, Intel Xeon).", "r²SCAN relaxation, 128 runs (164 atoms): 120 to 1,363 s each on 16 vCPUs (AMD EPYC, Intel Xeon).", "HSE06 single point, 4 runs (164 atoms): 431 to 812 s each on 16 vCPUs (AMD EPYC, Intel Xeon)."]}